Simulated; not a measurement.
{"formula": "LuNi2B2C", "space_group": "I4/mmm", "property": "the elastic constants, and the bulk, shear and Young's moduli", "method": {"name": "small strains, starting from the crystal as relaxed in revPBE", "program": "our DFT code", "run_in": "revPBE", "as_run": ["Our DFT code strained the relaxed crystal, in revPBE."], "in_general": "The cell is strained slightly along each independent direction, its atoms are relaxed, and the elastic constants are read from the stresses, in the ground state's own method and magnetic order. The moduli are Hill's means for a dense polycrystal at 0 K. They say how a perfect crystal gives at first, and nothing of when it yields or breaks. Our DFT code, VASP or ABINIT gives the forces and stresses, and our own scripts fit the constants to them. Outside our DFT code they also relax the atoms, and they correct VASP's stress for its cutoff."}, "notes": ["Our DFT code strained the relaxed crystal, in revPBE."], "values": {"bulk_modulus_in_GPa": 181, "shear_modulus_in_GPa": 73, "Young's_modulus_in_GPa": 193}, "structure": {"cell": {"a": 3.49, "c": 10.621}, "sites": [["Lu", "2a", 0, 0, 0], ["Ni", "4d", 0, 0.5, 0.25], ["B", "4e", 0, 0, 0.359], ["C", "2b", 0, 0, 0.5]], "relaxed_in": "revPBE", "starting_structure": "a calculated one from the Materials Project"}, "notes_on_the_results": {"notes": ["Elastic constants in GPa (atoms relaxed under strains of about 2%, x along a and y in the plane of a and b): C₁₁ = 267, C₁₂ = 149, C₁₃ = 125, C₃₃ = 300, C₄₄ = 54.4, C₆₆ = 133.", "A polycrystal, by Hill's mean: bulk modulus 181 GPa, shear modulus 73.0 GPa, Young's modulus 193 GPa, Poisson's ratio 0.32."]}, "run_times": {"this_calculation": ["Our DFT code, revPBE relaxation in a fixed cell for the elastic constants, 4 runs (6 atoms, 19×19×19 k-mesh, 4 steps): 33 s to 2.5 min each on 16 vCPUs, summing to 6.2 min."]}}